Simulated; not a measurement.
{"formula": "BaSn2Te3", "space_group": "Pmc2_1", "property": "spin–orbit splittings at the band edges", "method": {"name": "r²SCAN with spin–orbit coupling", "program": "dft", "known_error": "In our tests on 11 semiconductors with no atom heavier than tellurium, r²SCAN's split-off energies were typically 5% under the measured ones (in Carrier and Wei, arXiv:cond-mat/0403409), while its gaps are usually too narrow, and its spin splittings have had only one test against measurement (Sakano et al., arXiv:1205.3005)."}, "notes": ["The bands, and so the gap, were made self-consistent with spin–orbit coupling, with no atom moved.", "Coordinates of k are in the reciprocal axes of the conventional cell.", "The remaining notes are on the crystal's structure and ground state.", "Without spin–orbit coupling, a narrow gap in r²SCAN+rVV10 of a compound of Sb, Te, Hg or Tl can be too wide as well as too narrow."], "values": {"r²SCAN_gap_without_the_coupling_eV": 0.76, "r²SCAN_gap_with_the_coupling_eV": 0.68, "valence_top_at": "near k = (0.19, 0.13, 0)", "conduction_bottom_at": "near k = (0, 0.08, 0)", "valence_spin_splitting_meV": 77, "conduction_spin_splitting_meV": 41, "conduction_spin_splitting_coefficient_α_eV_Å": 0.55}, "structure": {"cell": {"a": 4.42, "b": 11.832, "c": 8.102}, "sites": [["Ba", "2a", 0, 0.1312, 0], ["Sn", "2a", 0, 0.1827, 0.4575], ["Sn", "2b", 0.5, 0.4934, 0.4932], ["Te", "2a", 0, 0.3756, 0.6815], ["Te", "2b", 0.5, 0.0679, 0.6792], ["Te", "2b", 0.5, 0.2997, 0.2246]], "relaxed_in": "r²SCAN+rVV10", "starting_structure": "a calculated one from the Alexandria database"}, "ground_state": {"method": "r²SCAN+rVV10", "program": "dft", "energy_above_hull_meV_per_atom": 55, "magnetic_order": "none"}, "notes_on_the_results": {"notes": ["Without the coupling, neither edge is a threefold level that lies clear of the other bands, so no split-off energy is given.", "Spins at the valence edge: the band's two branches lie 77 meV apart. The edge is a valley away from the k-points at which time reversal makes them meet, so it has no linear coefficient. Of such points the band comes nearest to the edge at the zone-boundary point k = (0.5, 0, 0), 71 meV lower, near which its branches part by 2αk, with α of 0.08 eV Å along [1 0 0], under 0.05 along [0 1 0], and next to nothing at right angles to both.", "Spins at the conduction edge: the band's two branches lie 41 meV apart. The edge lies 0.044 Å⁻¹ from Γ, where time reversal makes them meet, and 11 meV lower than the band there. Near Γ they part by 2αk, with a linear coefficient α of 0.55 eV Å along [0 1 0], 0.25 along [1 0 0], and next to nothing at right angles to both. The spins circle round the point at right angles to k, in Rashba's pattern. Their component along any one axis makes up at most 83% of their squared length, with each direction of k weighted by its splitting squared. Rashba's pattern makes up 87% of the spins' squared length, with the same weights."]}, "run_times": {"this_property": ["r²SCAN single point, 2 runs (12 atoms): 26 s (30 k-points) and 61 s (120 k-points) on 4 vCPUs (Intel Xeon).", "r²SCAN single point with band energies (12 atoms, 60 k-points, bands at 91 k-points): 28 s on 16 vCPUs (Intel Xeon).", "r²SCAN single point with band energies, 3 runs (12 atoms, 60 k-points): from 43 s (bands at 10 k-points) to 80 s (bands at 32 k-points) on 4 vCPUs (Intel Xeon), summing to 2.8 min.", "r²SCAN+SOC single point with band energies (12 atoms, 36 k-points, with a search for the band edges over many further k-points): 3.1 min on 16 vCPUs (Intel Xeon).", "Together these used 73 vCPU-minutes."]}}